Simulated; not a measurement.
{"formula": "MnRuIr6", "space_group": "P-6m2", "property": "magnetocrystalline anisotropy and orbital moments", "method": {"name": "r²SCAN with spin–orbit coupling, in the projected form, by second variation, summed by tetrahedra", "program": "dft", "known_error": "On 20 ferromagnetic metals in our tests, given their measured structures and orders, it had the measured easy direction for 16 and the anisotropy constant within a factor of two for 10, but another order can reverse its sign. r²SCAN has no unique form for spins that can tilt. On 60 random magnets with small cells, in the DFT code but with smearing, older PAW data and coarser k-meshes, the spin–orbit part in its multicollinear form, which we trust less, differed from the projected form's by a median of 21%, and had the other sign for 6. In the projected form, second variation came within 10% of self-consistent runs for 56 of the 58 of those that had both."}, "notes": ["These values belong to the calculated collinear order, which may well not be the real one, and another order would have others.", "With so heavy an element, second variation can be a third off a self-consistent result.", "The anisotropy is for 0 K, and includes the dipolar energy. We haven't tested the orbital moments against measurements.", "An element's sites are numbered as they come in the structure.", "The remaining notes are on the crystal's structure and ground state.", "r²SCAN can give a metal moments that are too large, or that the real one lacks, and can choose the wrong order."], "caution": "The crystal's structure or ground state is in some doubt; see the notes after the results.", "structure": {"cell": {"a": 5.45, "c": 4.354}, "sites": [["Mn", "1a", 0, 0, 0], ["Ru", "1d", "1/3", "2/3", 0.5], ["Ir", "3j", 0.4979, 0.5021, 0], ["Ir", "3k", 0.8332, 0.1668, 0.5]], "relaxed_in": "r²SCAN", "starting_structure": "a calculated one from the Open Quantum Materials Database"}, "values": {"anisotropy_constant_MJ_per_m3": 1.95, "anisotropy_energy_meV_per_magnetic_atom": 1.4, "easy_axis": "c", "hard_axis": "b", "direction_is_clear_of_the_k_point_error": true, "orbital_moments_μB": {"spins along c": {"Mn": 0.094, "Ru": -0.001, "Ir1": -0.009, "Ir2": 0.024}, "spins along [210]": {"Mn": 0.084, "Ru": 0.01, "Ir1": -0.012, "Ir2": 0.037}}}, "ground_state": {"method": "r²SCAN", "program": "dft", "energy_above_hull_meV_per_atom": 19, "magnetic_order": "antiferromagnetic"}, "notes_on_the_results": {"notes": ["In the calculated order, spins are parallel out to 4.35 Å, and opposed in 2/3 of the Mn–Mn pairs at 5.45 Å and in 2/3 at 6.98 Å. The real crystal's pattern can be another.", "Spin–orbit coupling is added to the collinear state by second variation. In r²SCAN the spin moments within atomic spheres are Mn ±3.53; Ru ±0.05; Ir2 ±0.07 and ±0.04 μB.", "The easiest direction is c. Spins along [210] cost 1.36 meV per magnetic atom more, and along b, the hardest, 2.16. The barrier between the first two is K = 1.95 MJ/m³, to within about 0.24 from the k-points and how they are summed. The order has less symmetry than the crystal, and this is for the domain whose spins are reversed by the shortest step along [110] and kept by that along b.", "In meV per magnetic atom, the energy along [210] less that along c is made of +0.99 from spin–orbit coupling in second variation with smearing, +0.34 from removing the smearing and +0.04 from the dipolar fields between the atoms (without a sample's shape). Half the change in each element's spin–orbit energy is Mn +0.05, Ru +0.10, Ir −0.36. That splits what two elements cause together equally between them, and would add up to the first part if second order were exact. Here the shares add up to −0.22, which is far from it, so they are at best a rough guide to which element causes the anisotropy.", "Orbital moments are means over a site's atoms, projected on orthogonalised (Löwdin) atomic orbitals, in second variation, and positive where parallel to the atom's spin.", "The dipolar part is summed over the spin density of the run without spin–orbit coupling. It leaves out each atom's field on itself, taking an atom to be all the points that lie nearest to it.", "In its projected form, r²SCAN sees the spin density only along the direction that is being tested, so a tilt of the spins away from that direction has no exchange field.", "By the DFT code's own check, second variation's spin–orbit part may be off even in sign, through terms of higher order in the coupling or too coarse a k-mesh.", "The finest k-mesh has 5,832 points. The directions' energies are summed on it by tetrahedra, which have no smearing but converge more slowly with the k-mesh. The density, the spin and orbital moments and the elements' shares have a Gaussian smearing of 0.1 eV. The PAW data and the cutoff, of 627 eV, are the defaults of the DFT code.", "The remaining notes are on the crystal's structure and ground state.", "A non-collinear magnetic order, of which none was calculated, is likely to be lower."]}, "run_times": {"this_property": ["r²SCAN single point (16 atoms, 216 k-points, spin-polarised): 46 s on 16 vCPUs (Intel Xeon).", "NumPy and SciPy, dipolar sum over the spin density: 31 s on 16 vCPUs (Intel Xeon).", "r²SCAN single point with force-theorem magnetic anisotropy, continued from the converged state, 2 runs (16 atoms, 216 k-points, spin-polarised): 8.2 min (1,728-point k-mesh for the non-self-consistent bands) and 17 min (5,832-point k-mesh for the non-self-consistent bands) on 16 vCPUs (Intel Xeon).", "Together these used 7.0 vCPU-hours."]}}